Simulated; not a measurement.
{"formula": "Hf2AlGe", "space_group": "P2_1/m", "property": "Bader charges", "method": {"name": "r²SCAN, with Bader's analysis of the density", "program": "our DFT code", "known_error": "In our tests on over 100 crystals, our DFT code's and VASP's mean charges of an element differed by 0.01 e in the median, and by about 0.3 e at most, in perchlorates, where our DFT code's match a calculation with all the electrons."}, "notes": ["A Bader charge is not an oxidation state: in a salt it's usually smaller, and in an alloy it also counts how the atoms share the space.", "Our own script averages the atoms' charges, and gives any maximum of the density on a bond between two like atoms of a non-metal or metalloid to those atoms.", "Electrons between the atoms, as in an electride, count as an atom's unless the density has a maximum there.", "The values leave out spin–orbit coupling."], "values": {"mean_charges_e": {"Hf": 1.21, "Al": -0.22, "Ge": -2.21}, "mean_basin_volumes_Å3": {"Hf": 16.4, "Al": 16.5, "Ge": 24.5}}, "structure": {"cell": {"a": 5.403, "b": 3.802, "c": 7.675, "beta": 110.35}, "sites": [["Hf", "2e", 0.2112, 0.25, 0.4242], ["Hf", "2e", 0.7236, 0.25, 0.9302], ["Al", "2e", 0.6237, 0.25, 0.2899], ["Ge", "2e", 0.1321, 0.25, 0.7927]], "relaxed_in": "r²SCAN", "starting_structure": "a calculated one from the Alexandria database"}, "ground_state": {"method": "r²SCAN", "program": "our DFT code", "energy_above_hull_meV_per_atom": 53, "magnetic_order": "none"}, "run_times": {"this_property": ["Our DFT code, r²SCAN single point with Bader charges (8 atoms, 630 k-points): 16 s on 16 vCPUs (AMD EPYC)."]}}